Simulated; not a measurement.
{"formula": "ZrMnIr2", "space_group": "P4/mmm", "property": "altermagnetism and spin splitting", "method": {"name": "r²SCAN", "program": "dft", "known_error": "Its classing of a given order agreed with a second analysis for all 137 antiferromagnets in our tests, so it is as sure as the calculated order and structure."}, "notes": ["The values leave out spin–orbit coupling.", "The remaining notes are on the crystal's structure and ground state.", "r²SCAN can give a metal moments that are too large, or that the real one lacks, and can choose the wrong order."], "values": {"is_altermagnet": false, "largest_spin_moment_within_a_sphere_μB": 3.91}, "structure": {"cell": {"a": 4.192, "c": 3.596}, "sites": [["Zr", "1a", 0, 0, 0], ["Mn", "1c", 0.5, 0.5, 0], ["Ir", "2e", 0, 0.5, 0.5]], "relaxed_in": "r²SCAN", "starting_structure": "a calculated one from the Alexandria database"}, "ground_state": {"method": "r²SCAN", "program": "dft", "energy_above_hull_meV_per_atom": 0, "magnetic_order": "antiferromagnetic"}, "notes_on_the_results": {"notes": ["In the calculated order, spins are parallel out to 3.60 Å, and opposed in half of the Mn–Mn pairs at 4.19 Å and in half at 5.52 Å. The real crystal's pattern can be another.", "It isn't an altermagnet, since a translation takes one spin's atoms to the other's, which makes the two spins' bands the same at every k-point. None of the orders that were searched is one."]}}